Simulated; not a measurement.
{"formula": "Zr2Te4O11Cl2", "space_group": "P-1", "property": "refractive index and optical absorption", "method": {"name": "r²SCAN+rVV10 by independent particles, moved to HSE06's gap, without excitons, local fields, phonons or spin–orbit coupling", "program": "dft", "known_error": "In our tests on 54 crystals with direct gaps over 1.2 eV, it missed the refractive index measured below the gap by 3% on average, while Abbe numbers were about a quarter too high, and absorption near the edge was often only half the measured."}, "notes": ["Local fields would lower the index and the absorption most for light polarised perpendicular to its layers. In our tests on four layered semiconductors, that index less the one within the layers was 0.2 to 0.6 too high, so a large birefringence may be half the real one, and a small one many times too small or of the wrong sign. If p, d or f levels of Te form a band edge, spin–orbit coupling mixes them, which can brighten a weak or forbidden transition, though not one that parity forbids, and can shrink the spread between polarisations.", "Coordinates of k are in the reciprocal axes of the conventional cell.", "The remaining notes are on the crystal's structure and ground state.", "The gap in r²SCAN+rVV10 is typically 20 to 30% too narrow, by our tests."], "structure": {"cell": {"a": 7.81, "b": 9.304, "c": 10.255, "alpha": 110.14, "beta": 107.62, "gamma": 98.93}, "sites": [["Zr", "2i", 0.1136, 0.3889, 0.3808], ["Zr", "2i", 0.3753, 0.1099, 0.1091], ["Te", "2i", 0.0148, 0.2705, 1.0014], ["Te", "2i", 0.2194, 0.0282, 0.7363], ["Te", "2i", 0.2554, 0.5006, 0.7919], ["Te", "2i", 0.483, 0.771, 0.4692], ["Cl", "2i", 0.1031, 0.8816, 0.3716], ["Cl", "2i", 0.3672, 0.6078, 0.1083], ["O", "2i", 0.0704, 0.8272, 0.6773], ["O", "2i", 0.0691, 0.6055, 0.8316], ["O", "2i", 0.1089, 0.4905, 0.6], ["O", "2i", 0.1765, 0.1381, 0.9173], ["O", "2i", 0.1728, 0.9114, 0.0553], ["O", "2i", 0.1836, 0.2597, 0.1773], ["O", "2i", 0.2917, 0.5907, 0.4141], ["O", "2i", 0.3242, 0.3256, 0.5122], ["O", "2i", 0.415, 0.0116, 0.8923], ["O", "2i", 0.4419, 0.6762, 0.837], ["O", "2i", 0.4889, 0.1333, 0.3302]], "relaxed_in": "r²SCAN+rVV10", "starting_structure": "a measured one from the Crystallography Open Database"}, "values": {"refractive_index_at_long_wavelengths": 2.07, "electronic_permittivity": 4.29, "refractive_index_at_589_nm": 2.14, "refractive_index_at_589_nm_by_polarisation": {"at 27° from b": 2.02, "at 41° from a": 2.15, "at 53° from a": 2.23}, "birefringence_at_long_wavelengths": 0.182, "birefringence_at_589_nm": 0.21, "abbe_number": 23, "onset_of_direct_absorption_at_1_per_μm_eV": 4.42, "onset_above_band_gap_eV": 0.23, "onset_of_direct_absorption_at_10_per_μm_eV": 4.57, "direct_absorption_at_589_nm_per_μm": 0, "efficiency_of_an_ideal_solar_cell_0.5_μm_thick_by_direct_absorption_percent": 0.0}, "ground_state": {"method": "r²SCAN+rVV10", "program": "dft", "energy_above_hull_meV_per_atom": 0, "magnetic_order": "none"}, "notes_on_the_results": {"notes": ["Every transition is moved up by 0.72 eV, which makes the least direct gap 4.28 eV, as in HSE06. The band gap in HSE06 is 4.19 eV, and without phonons nothing is absorbed between the two.", "The transition across r²SCAN+rVV10's least direct gap, at the zone-boundary point k = (0.5, 0, −0.5), is forbidden or nearly so: its Kane energy 2|p|²/m is under 0.01 eV. The first transition at that point whose mean Kane energy is 1 eV or more lies 0.41 eV higher.", "Some polarisation reaches 1 per μm at 4.40 eV, and at 4.48 eV all of them do, a spread of 0.08 eV. The first polarisation lies at 39° from c and the last at 57° from a, 84° apart.", "Up to 11 eV, the mean ε₂, smoothed by 0.1 eV, has a peak of 5.9 at 6.1 eV.", "The onsets share the error of HSE06's gap. In our tests on crystals other than halides to which it gave 4 to 6 eV, HSE06 missed 14 measured band gaps by 0.4 eV on average, nearly always too narrow, and 28 edges of absorption by as much, either way."]}, "run_times": {"this_property": ["HSE06 single point with band energies (38 atoms, 12 k-points, bands at 8 k-points): 38 s on 32 vCPUs (AMD EPYC).", "r²SCAN+rVV10 single point with independent-particle optics (38 atoms, 36 k-points, 317 bands, k·p interpolation between the k-points): 1.9 min on 16 vCPUs (AMD EPYC).", "r²SCAN+rVV10 single point with independent-particle optics (38 atoms, 36 k-points, 1 k-point for the optics, 91 empty bands): 48 s on 16 vCPUs (AMD EPYC).", "Together these used 64 vCPU-minutes."]}}